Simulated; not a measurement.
{"formula": "Cr2B3", "space_group": "Cmcm", "property": "surface energy and work function", "of": {"face": "(0 1 0)", "termination": "Cr, with B at 0.57 Å beneath it as cut"}, "method": {"name": "r²SCAN on a slab", "program": "dft", "known_error": "In our r²SCAN tests on four faces of Fe and Ni, work functions were 0.25 to 1.0 eV too low, and Fe's mean surface energy matched measurement; other magnets' are untested."}, "notes": ["The slab was started in the crystal's magnetic order, and no other was tried at the face.", "The surface stress is rough: in our test on one face of a metal, it went from 0.8 to 1.9 N/m with the mesh and the thickness.", "The moments are sizes, for each element's outermost atoms, however deep those lie. Each is within a sphere whose radius is about 0.4 of its atom's shortest bond, so a change in that bond at the face changes the value by that alone.", "The cut breaks 45.3 Cr–Cr (2.67 to 2.70 Å) and 22.6 Cr–B (2.24 Å) bonds per nm², for the two new faces together.", "The slab is bare and stoichiometric. A learned potential (PET-OMat) chose its cut and starting positions, from which r²SCAN relaxed it. A reconstruction may have been missed, and no other thickness was tried.", "The remaining notes are on the crystal's structure and ground state.", "r²SCAN puts the magnetic metals Cr, Fe and Co too low in energy beside many of their compounds, so one that has been made can seem unstable, most of all where that element is among its competing phases.", "r²SCAN can give a metal moments that are too large, or that the real one lacks, and can choose the wrong order."], "caution": "The crystal's structure or ground state is in some doubt; see the notes after the results.", "structure": {"cell": {"a": 3.011, "b": 18.015, "c": 2.935}, "sites": [["Cr", "4c", 0, 0.0731, 0.25], ["Cr", "4c", 0, 0.7964, 0.25], ["B", "4c", 0, 0.3813, 0.25], ["B", "4c", 0, 0.4762, 0.25], ["B", "4c", 0, 0.6722, 0.25]], "relaxed_in": "r²SCAN", "starting_structure": "a measured one from the Crystallography Open Database", "slab": {"atoms": 40, "thickness_A": 18.0, "surface_cell": {"a": 3.01, "b": 5.87, "gamma": 90.0}}}, "values": {"surface_energy_J_per_m2": 3.09, "work_function_eV": 4.19, "tensile_surface_stress_averaged_over_directions_N_per_m": 1.7, "outer_atoms_move_out_from_slab_middle_A": {"Cr": -0.13}, "moment_within_spheres_of_topmost_atoms_μB": {"Cr": 0.17}, "their_moment_within_spheres_in_the_crystal_μB": {"Cr": 0.86}}, "ground_state": {"method": "r²SCAN", "program": "dft", "energy_above_hull_meV_per_atom": 12, "magnetic_order": "antiferromagnetic"}, "notes_on_the_results": {"notes": ["The remaining notes are on the crystal's structure and ground state.", "In its magnetic order, a distortion strains the crystal by up to 0.2% and shifts atoms by up to 0.01 Å, which is averaged out in the structure that is given."]}, "run_times": {"this_property": ["The learned potential PET-OMat, first guess at the structure, which DFT may not use (20 atoms): 14 s on 4 vCPUs (AMD EPYC).", "The learned potential PET-OMat, screening and relaxations of candidate slabs, 4 runs: from 38 s (at most 96 atoms, 1 face) to 2.5 min (at most 189 atoms, 7 faces) on 16 vCPUs, summing to 5.7 min.", "r²SCAN relaxation in a fixed cell, 2 runs (spin-polarised, cell with vacuum): 40 min (40 atoms, 84 k-points, 6 steps) and 85 min (120 atoms, 20 k-points, 8 steps) on 16 vCPUs (Intel Xeon).", "r²SCAN relaxation in a fixed cell (80 atoms, 28 k-points, spin-polarised, cell with vacuum, 6 steps): 1.7 h on 32 vCPUs (Intel Xeon).", "r²SCAN single point (120 atoms, 42 k-points, spin-polarised, cell with vacuum): 19 min on 32 vCPUs (AMD EPYC).", "r²SCAN single point, 5 runs (spin-polarised): from 2.9 min (20 atoms, 1,440 k-points) to 26 min (80 atoms, 60 k-points, cell with vacuum) on 16 vCPUs, summing to 44 min.", "r²SCAN relaxation in a fixed cell, with its SCF unconverged (80 atoms, 28 k-points, spin-polarised, cell with vacuum): 47 min on 16 vCPUs (Intel Xeon).", "Together these used 124 vCPU-hours.", "These runs were for 3 cuts of its faces together."]}}